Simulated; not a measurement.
{"formula": "Li3TaO4", "space_group": "C2/c", "property": "doping limits", "method": {"name": "r²SCAN supercells of the charged native defects, at one k-point, corrected for their size, and set against HSE06's band edges", "program": "VASP 6.6.1, with our DFT code for the band edges and the permittivity, and pydefect 0.10.1 for the correction", "known_error": "Where two crystals' limits differed by 0.75 eV or more, the one with the lower value had reached the higher measured carrier density in 26 of 26 p-type pairs, mostly against three oxides, and 36 of 47 n-type ones, and in wide gaps the limits can be too hopeful by 0.7 eV or more."}, "notes": ["The limits are from vacancies of Li, Ta and O; interstitial Li, Ta and O; the antisites O on Li, O on Ta, Li on O, Ta on O, Ta on Li and Li on Ta. Of the sites of O, only three were calculated. Net charges are in brackets, with any spin. With its electrons paired, each is taken at its usual charges, or, if it has none, at growing charges of both signs, up to one that is too great for it, and beyond 4 only as far as its ions' full charges lead. Unpaired electrons are tried where one of those states has a level for them. A listed state needn't be the defect's stable one anywhere in the gap, and at a high charge may include carriers that the host traps beside it. The supercell has 128 atoms, and its images lie 9.3 Å apart. There, at one mean-value k-point, away from Γ, VASP relaxed 127 defect structures with PBEsol, and then, with r²SCAN, each defect's best at each charge that it held. A relaxation stops, often at its first step in the second functional, once it is predicted to gain under 4 meV more in the first or 8 meV in the second, and that gain is counted. One that runs out of steps may have up to 50 meV left. The size correction (after Kumagai and Oba) uses a static permittivity of 14 to 21 by axis.", "A limit is the Fermi level at which the first of these native defects costs nothing, and says nothing of whether a dopant dissolves or is shallow.", "The remaining notes are on the crystal's structure and ground state.", "In a wide-gap oxide of Ti, V, Nb, Ta, Mo or W, the gap in r²SCAN is typically 0 to 15% below the measured edge of absorption, by our tests."], "caution": "Some of these results are doubtful; see the notes after them.", "values": {"host_band_gap_eV": 6.21, "p_type_limit_above_valence_band_eV": 1.6, "n_type_limit_below_conduction_band_eV": 0.69, "growth_for_these_limits": "the best for each doping", "are_only_lower_bounds": true}, "structure": {"cell": {"a": 8.478, "b": 8.494, "c": 9.28, "beta": 117.06}, "sites": [["Li", "8f", 0.0413, 0.1023, 0.1251], ["Li", "8f", 0.1809, 0.3767, 0.3637], ["Li", "8f", 0.1869, 0.1186, 0.8862], ["Ta", "8f", 0.0796, 0.3583, 0.6248], ["O", "8f", 0.0578, 0.3904, 0.1126], ["O", "8f", 0.0606, 0.1372, 0.6179], ["O", "8f", 0.1657, 0.3762, 0.8625], ["O", "8f", 0.1956, 0.1249, 0.3678]], "relaxed_in": "r²SCAN", "starting_structure": "a measured one from the Crystallography Open Database"}, "ground_state": {"method": "r²SCAN", "program": "our DFT code", "energy_above_hull_meV_per_atom": 0, "magnetic_order": "none"}, "notes_on_the_results": {"notes": ["Aligned by the mean electrostatic potential, HSE06's valence-band top lies 0.76 eV below r²SCAN's, and its conduction-band bottom 0.32 eV above r²SCAN's, whose gap is 5.13 eV with the supercell's settings. These values leave out spin–orbit coupling, which narrows the ground state's gap by 0.05 eV. HSE06 can make a gap this wide too narrow, and both limits too hopeful. In our tests the limits were up to 0.7 eV too hopeful in main-group oxides and nitrides, and the gaps fell shortest in salts, while those of titanates and a tantalate were about right. The chemical potentials are bounded by the crystal's competing phases, calculated in our DFT code with r²SCAN at 0 K, and by O₂ at 1000 K and 1 bar, with free energies from CODATA and the NIST-JANAF tables. Any lower form of its own formula is ignored.", "p-type limit: 1.60 eV, counted from the valence-band top into the gap. With the Fermi level there, Ta on Li (4+) costs nothing. This is in the growth that favours p-type doping most, with chemical potentials, counted from the elements at 0 K, of −2.62 eV for Li, −9.42 eV for Ta and −1.10 eV for O, in equilibrium with O₂ gas at 1000 K and 1 bar and solid Li₈Ta₂O₉ (structure by analogy). The limit depends on how stable solid Li₈Ta₂O₉ really is, for which only a predicted structure was used.", "In that growth, with the Fermi level at the valence-band top, the formation energies, in the order in which the donors would pin it, are −6.39 eV for Ta on Li (4+), −7.38 eV for interstitial Ta (5+), −1.44 eV for interstitial Li (+), −3.66 eV for Li on O (3+), −2.44 eV for the O vacancy (2+), −3.49 eV for interstitial Ta (4+, spin 1/2), −2.35 eV for Ta on Li (3+, spin 1/2), −4.76 eV for Ta on O (7+), −3.69 eV for Ta on O (6+, spin 1/2), −1.12 eV for Ta on O (5+), −0.09 eV for Li on O (2+, spin 1/2), 1.68 eV for O on Li (3+), 2.55 eV for Ta on O (4+, spin 1/2), 2.03 eV for O on Li (2+, spin 1/2), 1.39 eV for the O vacancy (+, spin 1/2), 7.38 eV for Ta on O (3+), 3.36 eV for O on Li (+), 3.84 eV for Li on O (+), 10.69 eV for Ta on O (2+, spin 3/2), 6.30 eV for O on Ta (+, spin 1) and 14.94 eV for Ta on O (+, spin 1). For a lower form of Ta on O (3+) and a lower form of Ta on O (7+) there is only a rough estimate from PBEsol, by which each would pin the Fermi level later. Ta on Li (4+) has 6 O at 1.96 to 2.08 Å, where Li had 6 O at 2.04 to 2.46 Å.", "n-type limit: 0.69 eV, counted from the conduction-band bottom into the gap. With the Fermi level there, the Li vacancy (−) and Li on Ta (4−) cost nothing. This is in the growth that favours n-type doping most, with chemical potentials, counted from the elements at 0 K, of −0.75 eV for Li, 0.00 eV for Ta and −4.86 eV for O, in equilibrium with elemental Ta.", "In that growth, with the Fermi level at the conduction-band bottom, the formation energies, in the order in which the acceptors would pin it, are −0.69 eV for the Li vacancy (−), −2.77 eV for Li on Ta (4−), −1.30 eV for the Ta vacancy (5−), 0.23 eV for Li on Ta (3−, spin 1/2), 0.91 eV for the Ta vacancy (4−, spin 1/2), 0.81 eV for O on Li (3−), 2.29 eV for Li on O (3−), 1.72 eV for interstitial O (2−), 4.52 eV for O on Ta (5−), 2.14 eV for Li on O (2−, spin 1/2), 6.01 eV for O on Ta (4−, spin 1/2), 3.70 eV for O on Li (2−, spin 1/2), 5.58 eV for Ta on O (3−), 4.55 eV for Ta on O (2−, spin 1/2), 2.72 eV for Li on O (−), 8.56 eV for O on Ta (3−), 5.07 eV for interstitial O (−, spin 1/2), 5.56 eV for Ta on O (−), 5.69 eV for O on Li (−), 11.46 eV for O on Ta (2−, spin 1/2) and 15.89 eV for O on Ta (−). Where a defect costs more at a greater charge, by these energies it never takes that charge with the Fermi level in the gap. Around the Li vacancy (−), its 6 nearest O (at first 2.08 to 2.22 Å away) move about 0.1 Å outwards.", "O on Ta (3+) and O on Ta (2+) are left out, since each doesn't hold that charge here, and takes electrons from the valence band or from distant atoms. O on Ta (7−) and O on Ta (6−) are left out, since each doesn't hold that charge here, and gives electrons to the conduction band or to distant atoms. Whether a defect holds a charge was tested only in PBEsol or r²SCAN, so a state that is left out might be held with the Fermi level between r²SCAN's band edge and HSE06's. One of the runs for each of Ta on O (3+) and Ta on O (2+, spin 3/2) gave no usable energy, so a cheaper form may have been missed.", "A self-trapped electron in the perfect crystal, which isn't counted here, costs nothing with the Fermi level 1.01 eV below the conduction-band bottom, so by this method it pins the Fermi level there first."]}, "run_times": {"this_property": ["Our DFT code, r²SCAN single point (32 atoms, 32 k-points): 11 s on 4 vCPUs (AMD EPYC).", "Our DFT code, HSE06 single point with band energies (32 atoms, 18 k-points, bands at 3 k-points): 64 s on 16 vCPUs (AMD EPYC).", "Our DFT code, r²SCAN single point with band energies (32 atoms, 72 k-points, bands at 4 k-points): 7 s on 16 vCPUs (AMD EPYC).", "Our DFT code, r²SCAN DFPT Γ-point phonons, permittivity and Born charges with their ground state (32 atoms, 32 k-points, further k-points of its own for the field's response): 52 s on 16 vCPUs (AMD EPYC).", "pydefect, finite-size charge corrections, 172 runs: 2 to 6 s each on 4 vCPUs, summing to 9.6 min.", "Its runs, timed or not, include those on the perfect crystal, and any on an element, but not those behind its hull of competing phases."]}}